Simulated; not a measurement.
{"formula": "CaIn2Bi2", "space_group": "I4/mmm", "property": "orbital make-up of the electronic states", "method": {"name": "r²SCAN+rVV10, with Löwdin's projections of the states", "program": "our DFT code", "known_error": "In our tests on 61 crystals, our DFT code and VASP agreed within 0.05 eV on a centre and 1 point on a share nine times in ten, but another choice of orbitals often changes a share by 10 to 60% of itself, and typically moves a centre by 0.1 eV, or by 0.3 for an early metal's d and 0.7 for a metal's p."}, "notes": ["Our DFT code projects the states on free atoms' orbitals, made orthogonal by Löwdin's method, and our own script averages over energy, so counts and shares are approximate.", "A shell's centre is the mean energy of the middle 80% of its filled states, over all its element's atoms, and its marks are the means around their 10% and 90% points. Its count includes its share of the bonds, so a formally empty shell has one too.", "Energies are from the Fermi level, and states are counted down to −17 eV. A shell may have gaps between its marks, so its centre is a mean and needn't be a level. Weight in a distant band can pull a mark far out, and the centre too.", "Densities of states are of both spins, and are converged to about 5%, except beside narrow peaks and in dips. Those at the Fermi level are averaged over about 0.1 eV, so beside a steep edge they take in its tail.", "The rest of the states lies in shells that aren't named, such as most elements' outer s, or in no orbital, as between the atoms. Most metals' empty p shells aren't projected on, so their neighbours' counts and shares take in part of that weight.", "The empty d shell of Ca is projected on for the shares, and not for the counts.", "The d shell of Ca is wide enough to take in part of the neighbours' states, so its weight at the Fermi level can be too high.", "These states are calculated without spin–orbit coupling, which would split Bi 6p and In 5p."], "caution": "The crystal's structure or ground state is in some doubt; see the notes after the results.", "structure": {"cell": {"a": 4.281, "c": 16.826}, "sites": [["Ca", "2a", 0, 0, 0], ["In", "4d", 0, 0.5, 0.25], ["Bi", "4e", 0, 0, 0.409]], "relaxed_in": "r²SCAN+rVV10", "starting_structure": "a calculated one from the Alexandria database"}, "values": {"filled_shells": {"In 5s": {"electrons_per_atom": 1.3, "centre_eV": -4.85, "lower_mark_eV": -8.0, "upper_mark_eV": -1.1}, "In 5p": {"electrons_per_atom": 1.7, "centre_eV": null, "lower_mark_eV": null, "upper_mark_eV": -0.6}, "Bi 6s": {"electrons_per_atom": 1.8, "centre_eV": -10.65, "lower_mark_eV": -11.8, "upper_mark_eV": -6.2}, "Bi 6p": {"electrons_per_atom": 3.7, "centre_eV": -2.11, "lower_mark_eV": -4.8, "upper_mark_eV": -0.6}}, "states_at_the_fermi_level_per_eV_per_atom": 0.41, "mean_states_per_eV_per_atom_in_ranges_from_the_fermi_level": {"−1.5 to 0 eV": 0.59, "−0.3 to 0 eV": 0.43, "0 to 0.3 eV": 0.39, "0 to 1.5 eV": 0.4}, "shares_at_the_fermi_level_percent": {"Bi 6p": 47, "In 5p": 26, "In 5s": 10, "Ca 3d": 10, "Bi 6s": 3, "the rest": 3}, "states_at_the_fermi_level_per_eV_per_atom_of_its_element": {"Ca 3d": 0.2, "In 5s": 0.1, "In 5p": 0.27, "Bi 6s": 0.027, "Bi 6p": 0.48}}, "ground_state": {"method": "r²SCAN+rVV10", "program": "our DFT code", "energy_above_hull_meV_per_atom": 134, "magnetic_order": "none"}, "notes_on_the_results": {"notes": ["Part of In 5p lies far down, among the s bands, which pull its lower mark down to −9.4 eV, and can pull its centre too, which comes out at −3.52 eV, so neither is given as a value.", "Within 1.5 eV of the Fermi level the density of states, per eV and atom and averaged over about 0.1 eV, is highest (0.78) at −0.90 eV. Within 1.5 eV of the Fermi level it is lowest (0.32) at +1.25 eV.", "The remaining notes are on the crystal's structure and ground state.", "Another structure of this formula, one built by analogy with a form of CaIn₂P₂, in space group P6_3/mmc, lies 131 meV per atom below the crystal."]}, "run_times": {"this_property": ["Our DFT code, r²SCAN+rVV10 single point with density of states, 2 runs (5 atoms, 9×9×9 k-mesh, 16×16×16 k-mesh for the density of states): 9 s each on 16 vCPUs (AMD EPYC).", "Of these, the runs added for the analysis of the shells (methods run: r²SCAN+rVV10) used 2.4 vCPU-minutes.", "Of these, the runs added for the analysis of the Fermi level (methods run: r²SCAN+rVV10) used 2.4 vCPU-minutes.", "A calculation may also rest on runs that weren't added for it."]}}